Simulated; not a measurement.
{"formula": "MnRh12Ir3", "space_group": "P4/mmm", "property": "electric field gradients and quadrupole couplings", "method": {"name": "r²SCAN", "program": "dft", "known_error": "In our tests on 74 crystals, none a known magnet or with a U, 83 quadrupole couplings lay typically 10% from the measured ones, but small ones can be far off, and in four salts with nearly degenerate d orbitals Fe's Mössbauer splittings were mostly 1.6 to 3 times too large."}, "notes": ["Spin–orbit coupling is left out, which can move the gradients at and beside Ir. In our tests it moved some heavy elements' by next to nothing, and Bi's in Bi₂Se₃ by over half.", "The gradients are those of the magnetic state, whose order, uneven filling of the orbitals or slight distortion can give a site a gradient or an asymmetry that the structure's symmetry forbids.", "The remaining notes are on the crystal's structure and ground state.", "r²SCAN can give a metal moments that are too large, or that the real one lacks, and can choose the wrong order."], "caution": "Some of these results are doubtful; see the notes after them.", "values": {"sites": null}, "structure": {"cell": {"a": 3.807, "c": 15.255}, "sites": [["Mn", "1a", 0, 0, 0], ["Rh", "1c", 0.5, 0.5, 0], ["Rh", "1d", 0.5, 0.5, 0.5], ["Rh", "2h", 0.5, 0.5, 0.2504], ["Rh", "4i", 0, 0.5, 0.1263], ["Rh", "4i", 0, 0.5, 0.3748], ["Ir", "1b", 0, 0, 0.5], ["Ir", "2g", 0, 0, 0.25]], "relaxed_in": "r²SCAN", "starting_structure": "a calculated one from the Alexandria database"}, "ground_state": {"method": "r²SCAN", "program": "dft", "energy_above_hull_meV_per_atom": 15, "magnetic_order": "antiferromagnetic"}, "notes_on_the_results": {"notes": ["The gradients are for atoms at rest. Vzz is the tensor's principal value of largest size, in 10²¹ V/m², and η its asymmetry. C_Q is the size of eQVzz/h, for ¹⁹¹Ir, which has spin 3/2 and Q = +816 mb (Stone, IAEA, INDC(NDS)-0833, 2021). A site's number counts its element's sites in the structure's order. None is given as a value, since a gradient at Ir didn't settle.", "The gradient at Ir1 didn't settle, since its Vzz of about +0.79 changes by 0.54 on a coarser mesh of k-points.", "The gradient at Ir2 didn't settle, since its Vzz of about −0.93 changes by 0.38 on a coarser mesh of k-points.", "Vzz at other sites: Mn −0.26, Rh1 −1.44, Rh2 +0.93, Rh3 +0.31, Rh4 −0.64, Rh5 +0.54. Vzz at Mn, Rh2, Rh3 and Rh5 is unsure, since it changes much with the k-points.", "At another element's site that isn't called unsure, a coarser mesh of k-points may change the gradient by up to a quarter, or by 0.04 × 10²¹ V/m² where it is small."]}, "run_times": {"this_property": ["r²SCAN single point with electric field gradients, 2 runs (32 atoms, spin-polarised, 800 eV cutoff): 1.9 min (128 k-points) and 5.4 min (242 k-points) on 16 vCPUs (Intel Xeon)."]}}